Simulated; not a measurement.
{"formula": "NbZnAl", "space_group": "Amm2", "property": "optical response and colour of a metal", "method": {"name": "r²SCAN", "program": "dft", "known_error": "In our tests on 21 metals, its reflectance near 633 nm missed the measured one by 4 percentage points in the median, but by 19 to 28 in copper, TiN and AuAl₂, and in an earlier test by 38 in VN."}, "notes": ["The spectrum is that of independent particles, without local fields or spin–orbit coupling. The free electrons' damping isn't calculated, but taken as 0.1 eV. The transitions between bands are smeared by 0.1 eV, and their lifetimes, which would smooth peaks and dips, are left out.", "A reflectance is a flat surface's at normal incidence, and the colour is that of its mirror reflection in daylight. They and ε are means over polarisations. The film is free-standing and has that mean ε, and the sunlight is AM1.5G. The sphere is far smaller than the wavelength, and a value for a range is a mean over photon energy.", "The lowest plasmon is taken as the first energy at which ε₁ rises through zero with an ε₂ under 2, or under 5 if that zero is sharp. The strongest peak of energy loss can lie far higher. Over 8 eV ε₁ often grazes zero, so the plasmon can be many eV wide, and another zero could have counted. Its energy hasn't been tested against measurement."], "structure": {"cell": {"a": 8.313, "b": 5.064, "c": 8.649}, "sites": [["Nb", "4c", 0.1903, 0, 0], ["Nb", "4c", 0.3151, 0, 0.3281], ["Zn", "2a", 0, 0, 0.4916], ["Zn", "2b", 0.5, 0, 0.8297], ["Zn", "4d", 0, 0.2399, 0.2515], ["Al", "4c", 0.2422, 0, 0.6662], ["Al", "4e", 0.5, 0.2434, 0.0737]], "relaxed_in": "r²SCAN", "starting_structure": "a calculated one from the Materials Project"}, "values": {"unscreened_plasma_energy_of_free_electrons_eV": 2.64, "least_unscreened_plasma_energy_over_polarisations_eV": 2.31, "polarisation_of_plasmon_and_onset": "along a", "lowest_plasmon_eV": 17.29, "interband_onset_eV": null, "reflectance_percent": {"450 nm": 51, "550 nm": 56, "633 nm": 55, "650 nm": 55}, "permittivity_at_633_nm": {"ε1": 4.8, "ε2": 25}, "interband_ε2": {"0.5 eV": 51, "0.75 eV": 44, "1 eV": 39, "1.25 eV": 33, "1.5 eV": 28, "2 eV": 25, "3 eV": 16, "5 eV": 13}, "colour_CIELAB": {"L*": 79, "a*": -2, "b*": 4, "C*": 4}, "sunlight_absorbed_by_an_opaque_piece_percent": 44, "daylight_through_a_10_nm_film_percent": 19, "width_of_hyperbolic_range_eV": 0.0, "absorption_of_a_small_sphere_in_water_um2_per_um3": {"400 to 700 nm": 13, "700 to 1350 nm": 4.2}, "mean_interband_ε2_from_800_to_2500_nm": 38}, "ground_state": {"method": "r²SCAN", "program": "dft", "energy_above_hull_meV_per_atom": 8, "magnetic_order": "none"}, "notes_on_the_results": {"notes": ["The free electrons' plasma energy is 2.64 eV (3.1 along a, 2.3 along b and 2.4 along c). The plasmon is given for light polarised along a, where the crystal conducts best. That polarisation's ε₁ first rises through zero at 0.57 eV, but with an ε₂ of 53 that is too damped to count as a plasmon. The lowest zero that is sharp, or has little loss, is the plasmon at 17.29 eV.", "Up to 8 eV, the mean ε₂ of the transitions between bands has a local peak of 14 at 5.7 eV. For light polarised along a, the ε₂ of the transitions between bands is already over 1 at 0.3 eV, the lowest energy that is looked at, so no onset is given. A clear window, in which it stays under 1 just above the plasmon, is looked for only where the plasmon lies under 5 eV.", "At 633 nm, depending on the polarisation, it reflects 58% along a, 52% along b and 55% along c, a contrast of 6 points.", "The absorption of a small sphere of it in water has no strong, clear peak between 0.5 and 5 eV, but rises to 35 μm² per μm³ by 5 eV. The sphere's plasmon needs ε₁ near −3.5 and a small ε₂.", "From 2.02 eV to 2.87 eV, ε₁ is negative for one polarisation and positive for another, and that is the widest of several such stretches. But to count as hyperbolic it has to be larger in size than ε₂ in both, and no such range is 0.05 eV wide. Within that stretch it comes nearest at 2.48 eV, where ε is −1.4 + 18i along a, −0.13 + 21i along b and 1.6 + 20i along c.", "The remaining notes are on the crystal's structure and ground state.", "The crystal lies 8 meV per atom above another structure of this formula, one from Alexandria in space group Imma."]}, "run_times": {"this_property": ["r²SCAN single point with independent-particle optics (12 atoms, 336 k-points, 168-point k-mesh for the optics, 133 bands, k·p interpolation between the k-points): 2.2 min on 4 vCPUs (AMD EPYC)."]}}